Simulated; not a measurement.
{"formula": "PdAu3Zn8", "space_group": "P1", "property": "electric field gradients and quadrupole couplings", "method": {"name": "r²SCAN", "program": "our DFT code", "known_error": "These runs use's own PAW data, which differ from the ground state's."}, "notes": ["The gradients are for atoms at rest. Vzz is the tensor's principal value of largest size. A coupling is the size of eQVzz/h, for the isotope's tabulated quadrupole moment Q (Stone, IAEA, INDC(NDS)-0833, 2021). A site's number counts its element's sites in the structure's order.", "Spin–orbit coupling is left out, which can move the gradients at and beside Au. In our tests it moved some heavy elements' by next to nothing, and Bi's in Bi₂Se₃ by over half."], "caution": "Some of these results are doubtful; see the notes after them.", "structure": {"cell": {"a": 5.455, "b": 6.378, "c": 6.834, "alpha": 110.38, "beta": 106.8, "gamma": 106.82}, "sites": [["Pd", "1a", 0, 0, 0], ["Au", "1a", 0.472, 0.9602, 0.9621], ["Au", "1a", 0.5137, 0.4824, 0.2185], ["Au", "1a", 0.7905, 0.25, 0.7446], ["Zn", "1a", 0.193, 0.7026, 0.1074], ["Zn", "1a", 0.2243, 0.1576, 0.7455], ["Zn", "1a", 0.3603, 0.2083, 0.4221], ["Zn", "1a", 0.4695, 0.7642, 0.566], ["Zn", "1a", 0.6265, 0.5928, 0.9066], ["Zn", "1a", 0.8146, 0.9839, 0.3455], ["Zn", "1a", 0.9396, 0.6251, 0.6272], ["Zn", "1a", 0.9633, 0.394, 0.2386]], "relaxed_in": "r²SCAN", "starting_structure": "a calculated one from the Alexandria database"}, "values": {"sites": {"Pd": {"Vzz_1e21_V_per_m2": -5.81, "asymmetry": 0.27, "isotope": "105Pd", "quadrupole_coupling_size_MHz": 92.8, "highest_NQR_line_MHz": 27.4}, "Au1": {"Vzz_1e21_V_per_m2": -22.8, "asymmetry": 0.56, "Vzz_axis": "towards a neighbouring Pd", "isotope": "197Au", "quadrupole_coupling_size_MHz": 301, "highest_NQR_line_MHz": 158}, "Au2": {"Vzz_1e21_V_per_m2": -4.23, "asymmetry": 0.56, "Vzz_axis": "at 35° to its shortest bond (to Zn)", "isotope": "197Au", "quadrupole_coupling_size_MHz": 55.9, "highest_NQR_line_MHz": 29.4}, "Au3": {"Vzz_1e21_V_per_m2": 8.76, "asymmetry": 0.98, "isotope": "197Au", "quadrupole_coupling_size_MHz": 116, "highest_NQR_line_MHz": 66.5}, "Zn1": {"Vzz_1e21_V_per_m2": 5.44, "asymmetry": 0.98, "isotope": "67Zn", "quadrupole_coupling_size_MHz": 16.0, "highest_NQR_line_MHz": 4.25}, "Zn2": {"Vzz_1e21_V_per_m2": 4.19, "asymmetry": 0.6, "isotope": "67Zn", "quadrupole_coupling_size_MHz": 12.4, "highest_NQR_line_MHz": 3.49}, "Zn3": {"Vzz_1e21_V_per_m2": -6.42, "asymmetry": 0.95, "isotope": "67Zn", "quadrupole_coupling_size_MHz": 18.9, "highest_NQR_line_MHz": 5.04}, "Zn4": {"Vzz_1e21_V_per_m2": -6.69, "asymmetry": 0.55, "isotope": "67Zn", "quadrupole_coupling_size_MHz": 19.7, "highest_NQR_line_MHz": 5.63}, "Zn5": {"Vzz_1e21_V_per_m2": 5.9, "asymmetry": 0.74, "isotope": "67Zn", "quadrupole_coupling_size_MHz": 17.4, "highest_NQR_line_MHz": 4.81}, "Zn6": {"Vzz_1e21_V_per_m2": 5.23, "asymmetry": 0.82, "isotope": "67Zn", "quadrupole_coupling_size_MHz": 15.4, "highest_NQR_line_MHz": 4.21}, "Zn7": {"Vzz_1e21_V_per_m2": -4.87, "asymmetry": 0.73, "isotope": "67Zn", "quadrupole_coupling_size_MHz": 14.4, "highest_NQR_line_MHz": 3.98}, "Zn8": {"Vzz_1e21_V_per_m2": 4.51, "asymmetry": 0.59, "isotope": "67Zn", "quadrupole_coupling_size_MHz": 13.3, "highest_NQR_line_MHz": 3.76}}}, "ground_state": {"method": "r²SCAN", "program": "our DFT code", "energy_above_hull_meV_per_atom": 82, "magnetic_order": "none"}, "notes_on_the_results": {"notes": ["At Au2, a coarser mesh of k-points changes the gradient by 18%.", "At Au3, a coarser mesh of k-points changes the gradient by 10%.", "By Löwdin's projections in our DFT code, Au1's d orbitals hold 9.77 electrons, and dxy + dx²−y² − (dxz + dyz)/2 − dz² is +0.02, with z along the axis of Vzz; Au2's d orbitals hold 9.77 electrons, and dxy + dx²−y² − (dxz + dyz)/2 − dz² is +0.01, with z along the axis of Vzz; Au3's d orbitals hold 9.78 electrons, and dxy + dx²−y² − (dxz + dyz)/2 − dz² is −0.02, with z along the axis of Vzz. These counts move charge from anions to cations, so they compare only between sites with like neighbours, and to about 0.03 electron. A positive imbalance makes Vzz more positive, but uneven p orbitals, which aren't counted, often outweigh it.", "The gradient at Pd is what is left of large parts that cancel. In our repeats of gradients over 0.3 × 10²¹ V/m² that passed our other checks, our DFT code's and VASP's sizes differed by over a quarter at 3 of 36 sites of Pd.", "The gradient at Au1, Au2 and Au3 is less sure than the known error says. Those of linear gold(I) were 11 to 38% too small, and those of square-planar gold(III) up to 1.9 mm/s off, most of all where the measured one is near zero.", "At Pd, Zn1, Zn2, Zn3, Zn4, Zn5, Zn6, Zn7 and Zn8, a coarser mesh of k-points may change the gradient by up to a quarter, or by 0.04 × 10²¹ V/m² where it is small.", "Where the asymmetry is near 1, Vzz's sign and axis say little."]}, "run_times": {"this_property": ["Our DFT code, r²SCAN single point with electric field gradients (12 atoms, 1,080 k-points): 36 s on 16 vCPUs (AMD EPYC).", "Our DFT code, r²SCAN single point with electric field gradients on a coarser k-mesh as a check (12 atoms, 504 k-points): 2.1 min on 4 vCPUs (Intel Xeon).", "Our DFT code, r²SCAN single point (12 atoms, 504 k-points): 88 s on 16 vCPUs (Intel Xeon).", "Together these used 42 vCPU-minutes."]}}